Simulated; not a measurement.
{"formula": "Ag2NiF5", "space_group": "Pbam", "property": "lattice thermal conductivity", "of": {"temperature_K": 300}, "method": {"name": "harmonic phonons by finite displacements in r²SCAN+U", "program": "Our DFT code for the forces and phonopy 4.13 for the interpolation, with our own scripts for the force constants and sums", "known_error": "In our tests of r²SCAN, 11 of 136 crystals with a measured structure had an imaginary mode, and in 7 crystals whose lowest mode was at 20i to 73i cm⁻¹, VASP's lay within 9 cm⁻¹ of it."}, "notes": ["The electrons are smeared by 0.15 eV, which weakens any anomaly that comes from the Fermi surface.", "r²SCAN can invent an imaginary mode in a magnetic metal: in our test it gave a stable ferromagnet (hcp Co) a large one, in two programs.", "The k-points can move a metal's low modes far: in our tests a denser mesh raised one by half in one metal, and made a large imaginary one real in another.", "Wavevectors q are in the reciprocal axes of the conventional cell.", "The remaining notes are on the crystal's structure and ground state.", "r²SCAN+U can choose the wrong magnetic order, or give one to a crystal that really has none."], "caution": "Some of these results are doubtful; see the notes after them.", "structure": {"cell": {"a": 6.487, "b": 9.491, "c": 3.138}, "sites": [["Ag", "4g", -0.0141, 0.3265, 0], ["Ni", "2b", 0, 0, 0.5], ["F", "2d", 0, 0.5, 0.5], ["F", "4g", 0.1572, 0.9193, 0], ["F", "4h", 0.1558, 0.1828, 0.5]], "relaxed_in": "r²SCAN+U (U = 2.4 eV on Ni)", "starting_structure": "a calculated one from the Alexandria database"}, "values": {"conductivity_W_per_m_K": null}, "ground_state": {"method": "r²SCAN+U", "program": "our DFT code", "energy_above_hull_meV_per_atom": 36, "magnetic_order": "ferromagnetic"}, "notes_on_the_results": {"notes": ["No conductivity was calculated, since the Boltzmann equation needs every phonon to be real.", "The imaginary modes weren't calculated again with more k-points, although too few can make one where the bands are steep.", "There are imaginary modes at 5 of the 10 wavevectors that were calculated. The lowest calculated mode is 47i cm⁻¹ at q = (0, 0, 1/2). It has 92% of its kinetic energy on Ag, and moves the atoms mostly along a. Ag moves furthest. So the crystal, as calculated, would distort at 0 K, unless zero-point motion prevents it. Heat can make such a structure stable, which harmonic phonons can't show.", "The remaining notes are on the crystal's structure and ground state.", "The crystal comes out as a metal with its U, which suits insulators: a U favours moments, and an order of charges or orbitals that would open a gap can be missed."]}, "run_times": {"this_property": ["Our DFT code, r²SCAN+U single point, 97 runs (spin-polarised): from 9 s (16 atoms, 192 k-points) to 13 min (64 atoms, 48 k-points) on 16 vCPUs, summing to 3.2 h.", "phonopy, phonon spectrum and thermal properties from given force constants (16 atoms): 2 s on 4 vCPUs (Intel Xeon).", "phonopy, phonon density of states from given force constants (16 atoms): 1 s on 4 vCPUs (Intel Xeon).", "Together these used 52 vCPU-hours."]}}